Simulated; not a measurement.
{"formula": "ZnO", "space_group": "P6_3mc", "property": "sound speeds, the Debye temperature, and rough estimates of the thermal conductivity", "method": {"name": "Christoffel's equation for sound, starting from the crystal as relaxed in MS2", "program": "VASP 6.6.1", "run_in": "MS2", "by_quantity": ["Debye temperature, longitudinal speed of sound, transverse speed of sound: MS2, from the elastic constants"], "in_general": "The elastic constants, from strained cells in the ground state's own method, give the speeds and the Debye temperature. Cahill's model gives the conductivity of a glass, and Slack's formula a rough one for the crystal, with no scattering calculated and the anharmonicity guessed from Poisson's ratio. In our test on 51 measured crystals, with r²SCAN's elastic constants, Slack's was typically off by a factor of 2.6, either way. The ground state's own program gives the stresses. Our own scripts fit the elastic constants to them, and apply the published formulas."}, "values": {"longitudinal_sound_speed_of_a_polycrystal_in_km/s": 6.02, "shear_sound_speed_of_a_polycrystal_in_km/s": 2.7, "Debye_mean_of_the_sound_speeds_in_km/s": 3.04, "highest_sound_speed_in_any_direction_in_km/s": 6.19, "lowest_sound_speed_in_any_direction_in_km/s": 2.53, "acoustic_impedance_of_a_polycrystal_in_MRayl": 34.6, "Debye_temperature_from_the_elastic_constants_in_K": 397, "least_lattice_thermal_conductivity_at_300_K_by_Cahill's_model_in_W/(m_K)": 1.04, "lattice_thermal_conductivity_at_300_K_by_Slack's_formula_in_W/(m_K)": 4.1}, "structure": {"cell": {"a": 3.231, "c": 5.211}, "sites": [["Zn", "2b", "1/3", "2/3", 0], ["O", "2b", "1/3", "2/3", 0.3793]], "relaxed_in": "MS2", "starting_structure": "a measured one from the Crystallography Open Database"}, "notes_on_the_results": {"notes": ["Sound, from the elastic constants by VASP's MS2: in a polycrystal 6.02 km/s lengthwise and 2.70 in shear, from a bulk modulus of 153 GPa, a shear modulus of 41.7 GPa and a density of 5.74 g/cm³. Its acoustic impedance is 34.6 MRayl.", "The three waves' speeds in km/s are 6.11, 2.69 and 2.53 along a; 6.19, 2.53 and 2.53 along c. Over all directions they range from 2.53 to 6.19.", "Debye temperature: 397 K, from a mean speed of 3.04 km/s, which is over the single crystal's directions and weights the slowest waves most.", "Cahill's model gives 1.04 W/(m K) at 300 K for the conductivity that its lattice would have as a glass, which is roughly the least that it could have.", "Slack's formula gives 4.1 W/(m K) at 300 K, for 4 atoms in the primitive cell and a Grüneisen parameter of 2.35, which is only guessed from Poisson's ratio, 0.37. No scattering of phonons was calculated."]}, "run_times": {"this_calculation": ["The learned potential PET-OMat, finite-difference Hessian to precondition DFT's relaxation, 4 runs (4 atoms): 10 to 11 s each on 4 vCPUs (AMD EPYC), summing to 42 s.", "VASP, MS2 relaxation in a fixed cell for the elastic constants, 2 runs (4 atoms, 1,352 k-points, 3 steps): 4.0 to 4.7 min each on 4 vCPUs (Intel Xeon).", "VASP, MS2 relaxation in a fixed cell for the elastic constants, 2 runs (4 atoms, 1,352 k-points, 3 steps): 6.2 to 6.9 min each on 16 vCPUs (AMD EPYC).", "Together these used 4.1 vCPU-hours."]}}